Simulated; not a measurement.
{"formula": "Li2CeI6", "space_group": "P-31m", "property": "spin–orbit splittings at the band edges", "method": {"name": "r²SCAN with spin–orbit coupling", "program": "dft", "known_error": "In our tests on 11 semiconductors with no atom heavier than tellurium, r²SCAN's split-off energies were typically 5% under the measured ones (in Carrier and Wei, arXiv:cond-mat/0403409), while its gaps are usually too narrow, and its spin splittings have had only one test against measurement (Sakano et al., arXiv:1205.3005)."}, "notes": ["The bands, and so the gap, were made self-consistent with spin–orbit coupling, with no atom moved.", "The crystal has an inversion, which with time reversal keeps every level twofold, so no band's spins are split.", "The remaining notes are on the crystal's structure and ground state.", "r²SCAN leaves the 4f electron of trivalent Ce at the Fermi level, which can make an insulator a metal. A partly filled 4f shell has several states in r²SCAN, and a calculation can end in one that is up to 0.1 eV per atom above the lowest.", "With spin–orbit coupling a gap in r²SCAN+rVV10 is usually too narrow, so it needn't be nearer the real one than the gap without."], "caution": "The crystal's structure or ground state is in some doubt; see the notes after the results.", "values": {"r²SCAN_gap_without_the_coupling_eV": 0.95, "r²SCAN_gap_with_the_coupling_eV": 0.81, "valence_top_at": "Γ", "conduction_bottom_at": "Γ", "valence_spin_splitting_meV": 0, "valence_spin_splitting_coefficient_α_eV_Å": 0, "conduction_spin_splitting_meV": 0, "conduction_spin_splitting_coefficient_α_eV_Å": 0}, "structure": {"cell": {"a": 7.361, "c": 6.9}, "sites": [["Li", "2c", "1/3", "2/3", 0], ["Ce", "1a", 0, 0, 0], ["I", "6k", 0.3364, 0, 0.2506]], "relaxed_in": "r²SCAN+rVV10", "starting_structure": "a calculated one, made by putting other elements into a structure from the Materials Project or the Crystallography Open Database and relaxing it with the learned potential PET-OMat"}, "ground_state": {"method": "r²SCAN+rVV10", "program": "dft", "energy_above_hull_meV_per_atom": 16, "magnetic_order": "none"}, "notes_on_the_results": {"notes": ["Without the coupling, neither edge is a threefold level that lies clear of the other bands, so no split-off energy is given.", "The remaining notes are on the crystal's structure and ground state.", "At its size, the gap in r²SCAN+rVV10 is typically 20 to 40% too narrow, by our tests, and can be under half the real one.", "Its Ce comes out tetravalent, with no moment, which is doubtful in a compound without N, O, F or Cl: in our tests Ce was trivalent in all 30 such compounds that had a gap and a measured structure, though most of their formulas ask for that. So the real crystal, if it exists, may have moments on Ce, and then a narrower gap or none, whatever the method's usual error."]}, "run_times": {"this_property": ["r²SCAN single point, 2 runs (9 atoms): 7 s (36 k-points) and 13 s (150 k-points) on 4 vCPUs (Intel Xeon).", "r²SCAN single point with band energies, 3 runs (9 atoms, 36 k-points): from 9 s (bands at 7 k-points) to 16 s (bands at 22 k-points) on 4 vCPUs (Intel Xeon), summing to 41 s.", "r²SCAN+SOC single point with band energies (9 atoms, 36 k-points, with a search for the band edges over many further k-points): 12 s on 16 vCPUs (Intel Xeon).", "Together these used 7.3 vCPU-minutes."]}}